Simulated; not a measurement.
{"formula": "HfTaMo", "space_group": "I4mm", "property": "optical response and colour of a metal", "method": {"name": "r²SCAN", "program": "dft", "known_error": "In our tests on 21 metals, its reflectance near 633 nm missed the measured one by 4 percentage points in the median, but by 19 to 28 in copper, TiN and AuAl₂, and in an earlier test by 38 in VN."}, "notes": ["The spectrum is that of independent particles, without local fields or spin–orbit coupling. The free electrons' damping isn't calculated, but taken as 0.1 eV. The transitions between bands are smeared by 0.1 eV, and their lifetimes, which would smooth peaks and dips, are left out.", "A reflectance is a flat surface's at normal incidence, and the colour is that of its mirror reflection in daylight. They and ε are means over polarisations. The film is free-standing and has that mean ε, and the sunlight is AM1.5G. The sphere is far smaller than the wavelength, and a value for a range is a mean over photon energy.", "The lowest plasmon is taken as the first energy at which ε₁ rises through zero with an ε₂ under 2, or under 5 if that zero is sharp. The strongest peak of energy loss can lie far higher. Over 8 eV ε₁ often grazes zero, so the plasmon can be many eV wide, and another zero could have counted. Its energy hasn't been tested against measurement."], "values": {"unscreened_plasma_energy_of_free_electrons_eV": 5.25, "least_unscreened_plasma_energy_over_polarisations_eV": 3.81, "polarisation_of_plasmon_and_onset": "across c", "lowest_plasmon_eV": 13.84, "interband_onset_eV": null, "reflectance_percent": {"450 nm": 52, "550 nm": 53, "633 nm": 53, "650 nm": 51}, "permittivity_at_633_nm": {"ε1": 8.6, "ε2": 25}, "interband_ε2": {"0.5 eV": 99, "0.75 eV": 56, "1 eV": 30, "1.25 eV": 17, "1.5 eV": 14, "2 eV": 25, "3 eV": 20, "5 eV": 15}, "colour_CIELAB": {"L*": 78, "a*": 0, "b*": 1, "C*": 1}, "sunlight_absorbed_by_an_opaque_piece_percent": 40, "daylight_through_a_10_nm_film_percent": 19, "width_of_hyperbolic_range_eV": 0.0, "absorption_of_a_small_sphere_in_water_um2_per_um3": {"400 to 700 nm": 11, "700 to 1350 nm": 6.4}, "mean_interband_ε2_from_800_to_2500_nm": 38}, "structure": {"cell": {"a": 3.296, "c": 10.134}, "sites": [["Hf", "2a", 0, 0, 0], ["Ta", "2a", 0, 0, 0.3076], ["Mo", "2a", 0, 0, 0.6693]], "relaxed_in": "r²SCAN", "starting_structure": "a calculated one from the Alexandria database"}, "ground_state": {"method": "r²SCAN", "program": "dft", "energy_above_hull_meV_per_atom": 79, "magnetic_order": "none"}, "notes_on_the_results": {"notes": ["The free electrons' plasma energy is 5.25 eV (5.8 across c and 3.8 along c). The plasmon is given for light polarised across c, where the crystal conducts best. That polarisation's ε₁ first rises through zero at 1.53 eV, but with an ε₂ of 15 that is too damped to count as a plasmon. The lowest zero that is sharp, or has little loss, is the plasmon at 13.84 eV.", "Up to 8 eV, the mean ε₂ of the transitions between bands has a local peak of 25 at 2.1 eV. For light polarised across c, the ε₂ of the transitions between bands is already over 1 at 0.3 eV, the lowest energy that is looked at, so no onset is given. A clear window, in which it stays under 1 just above the plasmon, is looked for only where the plasmon lies under 5 eV.", "Between 0.5 and 5 eV, a small sphere of it in water absorbs with its most prominent peak at 1.48 eV, where its cross-section for each volume is 11 μm² per μm³ and ε is −2.7 + 13i for the polarisation that absorbs most. By 5 eV that cross-section has risen further, to 36. The sphere's plasmon needs ε₁ near −3.5 and a small ε₂.", "From 3.73 eV to 4.36 eV, ε₁ is negative for one polarisation and positive for another, and that is the widest of several such stretches. But to count as hyperbolic it has to be larger in size than ε₂ in both, and no such range is 0.05 eV wide. Within that stretch it comes nearest at 4.04 eV, where ε is −1.1 + 16i across c and 1.1 + 16i along c.", "The remaining notes are on the crystal's structure and ground state.", "Another structure of this formula, one from Alexandria in space group Imma, lies 65 meV per atom below the crystal."]}, "run_times": {"this_property": ["r²SCAN single point with independent-particle optics (3 atoms, 1,125 k-points, 60 bands, k·p interpolation between the k-points): 83 s on 4 vCPUs (Intel Xeon)."]}}